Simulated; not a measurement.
{"formula": "CrCoSi", "space_group": "Pnma", "property": "pair of antisites", "of": {"defect": "Co and Cr on each other's sites", "charge": 0}, "method": {"name": "r²SCAN supercell, relaxed in a fixed cell", "program": "dft", "known_error": "It wasn't checked against measurement; in our tests larger cells changed it by up to 0.52 eV, and may change it by more where the two atoms aren't neighbours or leave their sites."}, "notes": ["Two nearby atoms of unlike elements, from among Co, Cr and Si, were exchanged in an antiferromagnetic supercell of 96 atoms that repeats every 11.5 Å, and all atoms were relaxed in the fixed cell.", "Only the neutral defect was calculated, though in a crystal with a gap a charged one may cost less.", "The remaining notes are on the crystal's structure and ground state.", "In an intermetallic compound, boride, carbide or silicide of a transition metal, the gap in r²SCAN can be too wide as well as too narrow.", "r²SCAN can choose the wrong magnetic order, or give one to a crystal that really has none."], "values": {"energy_to_exchange_two_nearby_atoms_eV": 2.14}, "structure": {"cell": {"a": 5.824, "b": 3.672, "c": 6.71}, "sites": [["Cr", "4c", 0.0205, 0.25, 0.1838], ["Co", "4c", 0.1485, 0.25, 0.5598], ["Si", "4c", 0.2715, 0.25, 0.877]], "relaxed_in": "r²SCAN", "starting_structure": "a calculated one from the Materials Project"}, "ground_state": {"method": "r²SCAN", "program": "dft", "energy_above_hull_meV_per_atom": 0, "magnetic_order": "antiferromagnetic"}, "notes_on_the_results": {"notes": ["The cheapest pair is Co–Cr (2.71 Å), whose exchange takes 2.14 eV.", "The mean distance to the atoms that were nearest to each site goes from 2.25 to 2.35 Å with Cr on Co's site (4 Si) and from 2.64 to 2.62 Å with Co on Cr's site (1 Cr, 5 Co and 5 Si, which end at 2.48 to 2.82 Å).", "The exchanged atoms' moments: Cr −2.3 μB, against −2.7 on its own site; Co −1.0 μB, against −0.3 on its own site. Each is counted in a sphere whose size follows the atom's shortest bond, so part of a change can come from that. The crystal's gap in r²SCAN is 0.36 eV, and the swap leaves no level deep in it, and no free electrons or holes.", "A learned potential (PET-OMat) gave DFT its first guesses, and found no other low minimum by pushing the atoms around this pair, leaving aside any in which it goes back. Also relaxed: Co–Cr (2.70 Å), 0.04 eV higher; Co–Cr (2.63 Å), 0.08 eV higher; Co–Cr (2.79 Å), 0.15 eV higher. Further pairs were relaxed only with that potential, which puts Co–Si (2.26 Å), Co–Si (2.24 Å), Cr–Si (2.53 Å) and 2 more higher, though it can misrank them."]}, "run_times": {"this_property": ["The learned potential PET-OMat, relaxations of a supercell with an antisite pair (96 atoms, 9 defect positions): 35 s on 16 vCPUs (AMD EPYC).", "r²SCAN relaxation in a fixed cell, 5 runs (96 atoms, 2×2×2 k-mesh, spin-polarised): from 88 s (4 steps) to 3.5 min (5 steps) on 16 vCPUs (AMD EPYC), summing to 12 min.", "r²SCAN single point, 17 runs (spin-polarised): from 11 s (12 atoms, 360 k-points) to 9.9 min (96 atoms, 45 k-points) on 16 vCPUs (AMD EPYC), summing to 45 min.", "r²SCAN single point (12 atoms, 64 k-points, spin-polarised): 19 s on 4 vCPUs (AMD EPYC).", "Together these used 15 vCPU-hours.", "Its runs, timed or not, include those on the perfect crystal."]}}